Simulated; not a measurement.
{"formula": "LaSnSb3", "space_group": "Pbcm", "property": "electric field gradients and quadrupole couplings", "method": {"name": "r²SCAN+rVV10", "program": "dft", "known_error": "In our tests on 74 crystals, 83 quadrupole couplings of various elements lay typically 10% from the measured ones, and within 25% four times in five, though small ones can be far off."}, "notes": ["The gradients are for atoms at rest. Vzz is the tensor's principal value of largest size. A coupling is the size of eQVzz/h, for the isotope's tabulated quadrupole moment Q (Stone, IAEA, INDC(NDS)-0833, 2021). A site's number counts its element's sites in the structure's order.", "Spin–orbit coupling is left out, which can move the gradients at and beside Sn and Sb. In our tests it moved some heavy elements' by next to nothing, and Bi's in Bi₂Se₃ by over half."], "caution": "Some of these results are doubtful; see the notes after them.", "structure": {"cell": {"a": 14.724, "b": 6.203, "c": 6.428}, "sites": [["La", "4d", 0.1717, 0.0003, 0.25], ["Sn", "4c", 0.3902, 0.25, 0], ["Sb", "4c", 0.0002, 0.25, 0], ["Sb", "4d", 0.2381, 0.5031, 0.25], ["Sb", "4d", 0.4001, 0.8015, 0.25]], "relaxed_in": "r²SCAN+rVV10", "starting_structure": "a calculated one from the Alexandria database"}, "values": {"sites": {"La": {"Vzz_1e21_V_per_m2": 1.97, "asymmetry": 0.98, "isotope": "139La", "quadrupole_coupling_size_MHz": 9.81, "highest_NQR_line_MHz": 1.88}, "Sn": {"Vzz_1e21_V_per_m2": -6.38, "asymmetry": 0.72}, "Sb1": {"Vzz_1e21_V_per_m2": -37.4, "asymmetry": 0.0, "Vzz_axis": "along a", "isotope": "121Sb", "quadrupole_coupling_size_MHz": 491, "highest_NQR_line_MHz": 147}, "Sb2": {"Vzz_1e21_V_per_m2": 24.9, "asymmetry": 0.37, "Vzz_axis": "at 29° to its shortest bond (to Sb)", "isotope": "121Sb", "quadrupole_coupling_size_MHz": 327, "highest_NQR_line_MHz": 95.6}, "Sb3": {"Vzz_1e21_V_per_m2": -20.1, "asymmetry": 0.63, "Vzz_axis": "at 76° to its shortest bond (to Sb)", "isotope": "121Sb", "quadrupole_coupling_size_MHz": 264, "highest_NQR_line_MHz": 74.3}}}, "ground_state": {"method": "r²SCAN+rVV10", "program": "dft", "energy_above_hull_meV_per_atom": 101, "magnetic_order": "none"}, "notes_on_the_results": {"notes": ["By Löwdin's projections, Sb1's p orbital along the axis of Vzz holds 1.36 electrons, and the two across it 1.01 each on average; Sb2's p orbital along the axis of Vzz holds 1.02 electrons, and the two across it 1.24 each on average; Sb3's p orbital along the axis of Vzz holds 1.19 electrons, and the two across it 1.00 each on average. These counts move charge from anions to cations, so they compare only between sites with like neighbours, and to about 0.03 electron. In our tests such counts followed large changes of a gradient, but not always those of about 10%.", "At La and Sn, a coarser mesh of k-points may change the gradient by up to a quarter, or by 0.04 × 10²¹ V/m² where it is small.", "Where the asymmetry is near 1, Vzz's sign and axis say little."]}, "run_times": {"this_property": ["r²SCAN+rVV10 single point with electric field gradients, 2 runs (20 atoms): 43 s (168 k-points) and 68 s (300 k-points) on 16 vCPUs (Intel Xeon).", "r²SCAN+rVV10 single point (20 atoms, 168 k-points): 62 s on 16 vCPUs (Intel Xeon).", "Together these used 46 vCPU-minutes."]}}